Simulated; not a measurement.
{"formula": "TlInSiF6", "space_group": "P3m1", "property": "Bader charges", "method": {"name": "r²SCAN, with Bader's analysis of the density", "program": "our DFT code", "known_error": "In our tests on over 100 crystals, our DFT code's and VASP's mean charges of an element differed by 0.01 e in the median, and by about 0.3 e at most, in perchlorates, where our DFT code's match a calculation with all the electrons."}, "notes": ["A Bader charge is not an oxidation state: in a salt it's usually smaller, and in an alloy it also counts how the atoms share the space.", "Our own script averages the atoms' charges, and gives any maximum of the density on a bond between two like atoms of a non-metal or metalloid to those atoms.", "The values leave out spin–orbit coupling.", "The remaining notes are on the crystal's structure and ground state.", "Without spin–orbit coupling, the gap in r²SCAN of a halide of Tl or Pb is typically about 10% too narrow.", "With spin–orbit coupling a gap in r²SCAN is usually too narrow, so it needn't be nearer the real one than the gap without."], "structure": {"cell": {"a": 5.718, "c": 4.946}, "sites": [["Tl", "1a", 0, 0, 0], ["In", "1b", "1/3", "2/3", 0.4183], ["Si", "1c", "2/3", "1/3", 0.6637], ["F", "3d", 0.5253, 0.4747, 0.8579], ["F", "3d", 0.8077, 0.1923, 0.4673]], "relaxed_in": "r²SCAN", "starting_structure": "a calculated one from the Alexandria database"}, "values": {"mean_charges_e": {"Tl": 0.91, "In": 0.97, "Si": 3.41, "F": -0.88}, "mean_basin_volumes_Å3": {"Tl": 27.7, "In": 26.3, "Si": 2.3, "F": 13.9}}, "ground_state": {"method": "r²SCAN", "program": "our DFT code", "energy_above_hull_meV_per_atom": 10, "magnetic_order": "none"}, "run_times": {"this_property": ["Our DFT code, r²SCAN single point with Bader charges (9 atoms, 384 k-points): 10 s on 4 vCPUs (AMD EPYC)."]}}